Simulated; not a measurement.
{"formula": "Zr2SeS3", "space_group": "C2/m", "property": "point defect", "of": {"defect": "Ni on Zr's site", "site": ["Zr", "4i", 0.2457, 0, 0.1206]}, "method": {"name": "HSE06 supercell at one k-point, with the atoms held where r²SCAN+rVV10 left them after a search in PBEsol, and corrected for its size", "program": "VASP 6.6.1, with our DFT code for the band gap and the permittivities, our DFT code for the step to the valence-band top, and pydefect 0.10.1 for the correction", "known_error": "Twelve levels of V to Ni in five semiconductors, none an oxide or halide, lay 0.2 eV too near the valence band on average and up to 0.75. Any check of this hybrid's levels against measurement, here or in the notes, used r²SCAN's step from the supercell's highest filled level to the valence-band top. None was repeated with the hybrid's own step, which is used here. That step is calculated in our DFT code, and is taken to be the same in VASP."}, "notes": ["Charges from 0 to −4 were calculated, in a supercell of 48 atoms whose images lie 9.8 Å apart. There, at one mean-value k-point, away from Γ, VASP relaxed 28 defect structures with PBEsol, and then, with r²SCAN+rVV10, the best at each charge that the defect held. A relaxation stops, often at its first step in the second functional, once it is predicted to gain under 4 meV more in the first or 8 meV in the second, and that gain is counted. One that runs out of steps may have up to 50 meV left. The size correction (after Kumagai and Oba) uses a static permittivity of 5 to 46 by axis. Of two sites it is on the one that is lowest at a charge of −2, by 0.19 eV in PBEsol. Its other charges were started only there, and on another site its levels may differ.", "Only the nearest neighbours are listed, so longer bonds may be left out."], "caution": "Some of these results are doubtful; see the notes after them.", "values": {"host_band_gap_eV": 1.34, "stable_charges": [0, -1, -2], "further_charges_may_be_stable": true, "transition_levels": [{"charges": "0/-1", "above_valence_band_eV": 0.33, "below_conduction_band_eV": 1.01}, {"charges": "-1/-2", "above_valence_band_eV": 0.71, "below_conduction_band_eV": 0.63}]}, "structure": {"cell": {"a": 16.075, "b": 3.707, "c": 12.832, "beta": 130.54}, "sites": [["Zr", "4i", 0.2457, 0, 0.1206], ["Zr", "4i", 0.2528, 0, 0.626], ["Se", "4i", 0.1209, 0, 0.6865], ["S", "4i", 0.1314, 0, 0.1949], ["S", "4i", 0.3677, 0, 0.0549], ["S", "4i", 0.3662, 0, 0.5518]], "relaxed_in": "r²SCAN+rVV10", "starting_structure": "a calculated one from the Alexandria database"}, "ground_state": {"method": "r²SCAN+rVV10", "program": "our DFT code", "energy_above_hull_meV_per_atom": 10, "magnetic_order": "none"}, "notes_on_the_results": {"notes": ["VASP then ran HSE06 on three of the defect's structures and on the perfect cell, with the atoms held. Those are the states that were stable in r²SCAN or might become so, with any other spin that lay lowest in PBEsol but that neither of the two could hold, and the hybrid hasn't tested any other charge. The valence-band top is the perfect cell's highest level, moved by HSE06's own step from its k-point to the true top, and the gap of 1.3 eV is HSE06's by our DFT code. The step from the perfect cell's highest filled level to the valence-band top is 0.12 eV, by two HSE06 runs in our DFT code on r²SCAN+rVV10's structures: the perfect supercell at its one k-point, and the crystal's own cell on a k-mesh. Having only one k-point shifts that level, usually downwards through the exact exchange, and counting the step from it cancels that error.", "As the Fermi level rises through the gap, the defect's charge goes from 0 to −1, then −2. (0/−1) lies 0.33 eV above the valence-band top and 1.01 eV below the conduction-band bottom. (−1/−2) lies 0.71 eV above the valence-band top and 0.63 eV below the conduction-band bottom. No positive state was found to be stable in the gap.", "Counting from the valence-band top, the study from r²SCAN+rVV10's energies, in the same gap, has (0/−1) at 0.64 eV; (−1/−2) at 0.96 eV.", "At a charge of −2, with two unpaired electrons and 82% of the atoms' spin on one Ni, it has 4 S at 2.49 to 2.58 Å and 2 Se at 2.62 Å, where Zr had 4 S at 2.55 to 2.59 Å and 2 Se at 2.69 Å. At a charge of −1, with one unpaired electron and 74% of the atoms' spin on one Ni, it has 4 S at 2.36 to 2.53 Å and 2 Se at 2.46 Å, where Zr had 4 S at 2.55 to 2.59 Å and 2 Se at 2.69 Å. At a charge of 0, it has 4 S at 2.30 to 2.39 Å and 2 Se at 2.44 Å, where Zr had 4 S at 2.55 to 2.59 Å and 2 Se at 2.69 Å.", "Where Ni has a partly filled d or f shell, its levels are less sure, since its structures and spins come from semilocal functionals, and a hybrid too can misplace such a shell. No run was made at a positive charge, since the search stops where PBEsol shows no level of the defect's own for more holes, so such a state isn't ruled out.", "The remaining notes are on the crystal's structure and ground state.", "At its size, the gap in r²SCAN+rVV10 is typically 20 to 40% too narrow, by our tests, and can be under half the real one."]}, "run_times": {"this_property": ["Our DFT code, r²SCAN single point, 2 runs (12 atoms): 14 s (36 k-points) and 24 s (135 k-points) on 4 vCPUs (AMD EPYC).", "Our DFT code, r²SCAN single point with band energies, 2 runs (12 atoms, 80 k-points): 9 s (bands at 69 k-points) and 15 s (bands at 157 k-points) on 16 vCPUs (AMD EPYC).", "Our DFT code, HSE06 single point with band energies (12 atoms, 60 k-points, bands at 4 k-points): 2.8 min on 16 vCPUs (AMD EPYC).", "Our DFT code, r²SCAN single point with band energies (12 atoms, 81 k-points, bands at 4 k-points): 12 s on 4 vCPUs (AMD EPYC).", "Our DFT code, r²SCAN DFPT Γ-point phonons, permittivity and Born charges with their ground state (12 atoms, 80 k-points, 320-point k-mesh for the density and further k-points of its own for the field's response): 2.5 min on 16 vCPUs (AMD EPYC).", "pydefect, finite-size charge corrections, 31 runs: 2 to 4 s each on 4 vCPUs (AMD EPYC), summing to 84 s.", "Our DFT code, HSE06 single point of the perfect supercell for the step to the valence-band top (48 atoms, 1 k-point): 22 s on 16 vCPUs (Intel Xeon).", "Our DFT code, HSE06 single point with band edges for the step to the valence-band top (12 atoms, 63 k-points): 23 s on 16 vCPUs (Intel Xeon).", "Its runs, timed or not, include those on the perfect crystal, and the semilocal search for the defect's structures."]}}